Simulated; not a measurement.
{"formula": "Ag2HgGeTeSe3", "space_group": "Cm", "property": "plasma frequency and Fermi velocity", "method": {"name": "r²SCAN+rVV10", "program": "The DFT code and BoltzTraP2 26.3.1", "known_error": "In our tests on 28 metals, its plasma frequencies missed the measured ones by 13% in the median and were mostly too high, most of all in the magnets Fe and FeSn, at 1.7 and 2.6 times the measured."}, "notes": ["The remaining notes are on the crystal's structure and ground state.", "r²SCAN+rVV10 puts Cu's and Ag's filled d levels too high, so such a compound's gap is typically 0.6 to 1.1 eV too narrow, and can close."], "caution": "Some of these results are doubtful; see the notes after them.", "values": {"plasma_frequency_eV": null, "rms_fermi_velocity_1e5_m_per_s": null, "resistivity_times_mean_free_path_1e-16_ohm_m2": null}, "structure": {"cell": {"a": 8.577, "b": 8.35, "c": 7.338, "beta": 124.36}, "sites": [["Ag", "4b", 0, 0.222, 0], ["Hg", "2a", 0.4379, 0, 0.4846], ["Ge", "2a", 0.9497, 0, 0.4817], ["Te", "2a", 0.3162, 0, 0.7622], ["Se", "2a", 0.829, 0, 0.7021], ["Se", "4b", 0.3602, 0.2722, 0.2444]], "relaxed_in": "r²SCAN+rVV10", "starting_structure": "a calculated one from the Open Quantum Materials Database"}, "ground_state": {"method": "r²SCAN+rVV10", "program": "dft", "energy_above_hull_meV_per_atom": 30, "magnetic_order": "none"}, "notes_on_the_results": {"notes": ["BoltzTraP2 interpolated the bands from 2049 irreducible k-points. The sums over the Fermi surface are at 300 K, without spin–orbit coupling. The plasma frequency is Drude's, unscreened. All electrons are taken to have one mean free path λ, which isn't calculated. Correlations that make electrons heavier are left out. The figures below failed a check, so they are only a guide, and aren't given as values.", "The plasma frequency is 0.27 eV along b, 0.17 at 7° from the normal to the ab plane and 0.15 at 7° from a, with a root mean square of 0.20. The root-mean-square velocity is 3.52 × 10⁵ m/s.", "The resistivity times λ is 3000 × 10⁻¹⁶ Ω m² along b, 6700 normal to the ab plane and 10000 along a, with a harmonic mean of 5100. A product of over 999 isn't given as a value, since it is only rough, and the k-mesh's noise can make it far too low.", "With under 0.02 states per eV and atom at the Fermi level the sums are unsure, since the k-meshes may miss or misjudge such small pockets of carriers. The valence and conduction bands overlap by next to nothing, if at all, so the number of carriers depends strongly on the temperature.", "These figures aren't quite converged: between the two densest k-meshes that were used, the lowest, the middle and the highest plasma frequency differ by 0.01, 0.00 and 0.03 eV, and their root mean square by 5%.", "A plasma frequency under 0.2 eV may be mostly the k-mesh's noise.", "These figures fail our check of the slopes at some points, where the interpolated ones are about 12% too shallow.", "The remaining notes are on the crystal's structure and ground state.", "The crystal's relaxation moved far from the starting structure."]}, "run_times": {"this_property": ["r²SCAN+rVV10 single point with band energies, 8 runs (8 atoms, 200 k-points): from 20 s (bands at 109 k-points) to 97 s (bands at 1,025 k-points) on 16 vCPUs (AMD EPYC), summing to 6.6 min.", "BoltzTraP2, band interpolation and Boltzmann transport, 4 runs (8 atoms, 3 bands): from 2 s (109 irreducible k-points) to 16 s (2,049 irreducible k-points) on 4 vCPUs (Intel Xeon), summing to 23 s.", "Together these used 1.8 vCPU-hours."]}}